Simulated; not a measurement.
{"formula": "WOBr4", "space_group": "I4", "property": "Pockels effect", "method": {"name": "r²SCAN perturbation theory for χ⁽²⁾, the Raman tensors and the Born charges, and r²SCAN+rVV10 finite displacements for the vibrations at Γ, in a clamped cell at 0 K and at low optical frequency", "program": "The DFT code, with our own scripts for combining those by Veithen, Gonze and Ghosez's formula", "known_error": "In our tests on three crystals whose gaps in r²SCAN are under 1.5 eV, CdSe's r was 0.9 times the measured one, GaAs's 1.4 times, and CuCl's had the wrong sign."}, "notes": ["r is in Voigt's notation, with x, y and z along a, b and c. Symmetry gives the entries that aren't listed, and all change sign in the inverted crystal.", "Each largest value is over all polarisations of the light and directions of the field. The field's sense, which isn't given, is the one that makes r positive, and its parts' signs follow that.", "A field E changes the refractive index n by −n³rE/2.", "The values leave out spin–orbit coupling.", "The remaining notes are on the crystal's structure and ground state.", "The gap of a halide in r²SCAN+rVV10 is typically 25 to 35% too narrow, by our tests.", "With spin–orbit coupling a gap in r²SCAN+rVV10 is usually too narrow, so it needn't be nearer the real one than the gap without."], "values": {"largest_r_pm_per_V": 18.3, "largest_n3r_pm_per_V": 226, "largest_n3r_over_the_permittivity_along_the_field_pm_per_V": 27.7, "of_the_largest_r": {"light_polarised": "along c", "field": "along c", "electrons_part_pm_per_V": 3.08, "ions_part_pm_per_V": 15.2, "clamped_permittivity_along_the_field": 8.16, "vibrations_that_give_most": [{"frequency_cm-1": 734, "part_pm_per_V": 8.46, "kinetic_energy": "95% on O"}, {"frequency_cm-1": 116, "part_pm_per_V": 6.89, "kinetic_energy": "58% on W and 40% on Br"}]}, "r_pm_per_V": {"r33": 18.3, "r13": 3.09, "r51": 2.55, "r41": 0.51}, "electrons_parts_pm_per_V": {"r33": 3.08, "r13": 1.24, "r51": 1.5, "r41": 0.0}, "ions_parts_pm_per_V": {"r33": 15.2, "r13": 1.85, "r51": 1.05, "r41": 0.51}, "refractive_indices_for_light_polarised": {"across c": 2.54, "along c": 2.312}}, "structure": {"cell": {"a": 9.03, "c": 3.85}, "sites": [["W", "2a", 0, 0, 0], ["O", "2a", 0, 0, 0.4557], ["Br", "8c", 0.0715, 0.7388, 0.9377]], "relaxed_in": "r²SCAN+rVV10", "starting_structure": "a calculated one from the Materials Project"}, "ground_state": {"method": "r²SCAN+rVV10", "program": "dft", "energy_above_hull_meV_per_atom": 0, "magnetic_order": "none"}, "notes_on_the_results": {"notes": ["The electrons' response keeps r²SCAN's own gap, which is about 1.3 eV on its k-mesh, though a mesh can miss the band edges. The cell is clamped, as above its acoustic resonances, so the part that a piezoelectric strain adds is left out.", "The product n³r is largest for about the same light and field as r.", "The ratio of n³r to the clamped permittivity along the field is largest for about the same light and field as r."]}, "run_times": {"this_property": ["r²SCAN DFPT Raman tensors and χ⁽²⁾ with their ground state (6 atoms, 81 k-points, further k-points of its own for the field's response): 72 s on 16 vCPUs (Intel Xeon).", "r²SCAN+rVV10 finite-difference Γ-point phonons with their ground state (6 atoms, 160 k-points): 21 s on 16 vCPUs (AMD EPYC).", "r²SCAN DFPT permittivity and Born charges with their ground state (6 atoms, 160 k-points, further k-points of its own for the field's response): 9 s on 16 vCPUs (AMD EPYC).", "Together these used 27 vCPU-minutes."]}}